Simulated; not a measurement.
{"formula": "InNpI4", "space_group": "C2/c", "property": "Mössbauer parameters", "of": {"nucleus": "237Np"}, "method": {"name": "r²SCAN+rVV10", "program": "dft", "known_error": "In our tests its isomer shifts missed 6 measured ones by 6 mm/s on average, of a range of 92."}, "notes": ["The parameters are for atoms at rest. They are calculated with harder PAW data than usual. Velocities are for the γ ray of 59.54 keV. The coupling is eQVzz, for the ground level's tabulated quadrupole moment Q of +3886 mb (Stone, IAEA, INDC(NDS)-0833, 2021).", "The isomer shift is against NpAl₂, from the density at the nucleus by a straight line that is fitted to the measured shifts of 6 sites. So few sites, of which only one is in a metal, make the known error itself unsure. The one of Np(VI) was missed by 16 mm/s when it was left out of the fit. We haven't compared this nucleus's calculated couplings with measured ones.", "Spin–orbit coupling is left out, which can move the gradients at and beside In, Np and I. In our tests it moved some heavy elements' by next to nothing, and Bi's in Bi₂Se₃ by over half.", "The gradients are those of the magnetic state, whose order, uneven filling of the orbitals or slight distortion can give a site a gradient or an asymmetry that the structure's symmetry forbids.", "The remaining notes are on the crystal's structure and ground state.", "A partly filled 5f shell has several states in r²SCAN, and a calculation can end in one that is up to 0.1 eV per atom above the lowest, with another gap and another ranking of the magnetic orders.", "The ground state's moments on neptunium are the spins alone, without the orbital moments that spin–orbit coupling brings. The real moments on neptunium, and their order, may be quite different, or they may vanish.", "r²SCAN puts the filled 5f levels of neptunium too high and the empty ones too low, so the real gap may be much wider than r²SCAN's, as it was by 1.5 to 2 eV in our tests of three dioxides.", "With spin–orbit coupling a gap in r²SCAN+rVV10 is usually too narrow, so it needn't be nearer the real one than the gap without.", "r²SCAN+rVV10 can choose the wrong magnetic order, or give one to a crystal that really has none."], "caution": "The crystal's structure or ground state is in some doubt; see the notes after the results.", "structure": {"cell": {"a": 19.533, "b": 4.578, "c": 13.877, "beta": 121.09}, "sites": [["In", "4e", 0, 0.2417, 0.25], ["Np", "4c", 0.25, 0.25, 0], ["I", "8f", 0.0811, 0.2595, 0.9645], ["I", "8f", 0.1968, 0.2497, 0.3193]], "relaxed_in": "r²SCAN+rVV10", "starting_structure": "a calculated one from the Alexandria database"}, "values": {"sites": {"Np": {"isomer_shift_mm_per_s": 27, "quadrupole_coupling_mm_per_s": null}}}, "ground_state": {"method": "r²SCAN+rVV10", "program": "dft", "energy_above_hull_meV_per_atom": 65, "magnetic_order": "ferromagnetic", "kind_of_order_is_decided_in_this_method": false}, "notes_on_the_results": {"notes": ["At Np the calculation gives a quadrupole coupling eQVzz of −32.50 mm/s, from Vzz = −16.6 towards a neighbouring I and η = 0.64, with Vzz in 10²¹ V/m².", "No quadrupole coupling is given as a value, since the f shell may be partly filled, and this calculation can't be relied on for which of its orbitals are filled.", "No hyperfine field is given, since at Np it usually comes mostly from the 5f electrons' orbital moment, which needs spin–orbit coupling.", "The remaining notes are on the crystal's structure and ground state.", "The magnetic order is undecided, since the lowest states are too close to rank with confidence.", "The gap depends on the order: in r²SCAN+rVV10 and on the same k-points, another state, with opposed spins and no net moment, has a gap that is 0.14 eV wider."]}, "run_times": {"this_property": ["r²SCAN+rVV10 single point with electric field gradients, with its SCF unconverged, 2 runs (12 atoms, 96 k-points, spin-polarised, 800 eV cutoff): 26 to 28 min each on 16 vCPUs (Intel Xeon).", "r²SCAN+rVV10 single point with electric field gradients (12 atoms, 96 k-points, spin-polarised, 800 eV cutoff): 36 min on 32 vCPUs (Intel Xeon).", "Together these used 34 vCPU-hours."]}}